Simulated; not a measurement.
{"formula": "BaIrIn", "space_group": "P2_1/c", "property": "electric field gradients and quadrupole couplings", "method": {"name": "r²SCAN", "program": "dft", "known_error": "These runs use's own PAW data, which differ from the ground state's."}, "notes": ["The gradients are for atoms at rest. Vzz is the tensor's principal value of largest size. A coupling is the size of eQVzz/h, for the isotope's tabulated quadrupole moment Q (Stone, IAEA, INDC(NDS)-0833, 2021).", "Spin–orbit coupling is left out, which can move the gradients at and beside Ir and In. In our tests it moved some heavy elements' by next to nothing, and Bi's in Bi₂Se₃ by over half."], "caution": "Some of these results are doubtful; see the notes after them.", "values": {"sites": {"Ba": {"Vzz_1e21_V_per_m2": 4.34, "asymmetry": 0.95, "isotope": "137Ba", "quadrupole_coupling_size_MHz": 24.8, "highest_NQR_line_MHz": 14.1}, "Ir": {"Vzz_1e21_V_per_m2": 24.2, "asymmetry": 0.61, "Vzz_axis": "at 77° to its shortest bond (to Ir)", "isotope": "191Ir", "quadrupole_coupling_size_MHz": 477, "highest_NQR_line_MHz": 253}, "In": {"Vzz_1e21_V_per_m2": -27.9, "asymmetry": 0.3, "isotope": "115In", "quadrupole_coupling_size_MHz": 520, "highest_NQR_line_MHz": 86.1}}}, "structure": {"cell": {"a": 7.161, "b": 6.791, "c": 9.26, "beta": 127.18}, "sites": [["Ba", "4e", 0.1886, 0.1333, 0.4053], ["Ir", "4e", 0.3718, 0.6059, 0.3544], ["In", "4e", 0.3168, 0.6499, 0.6164]], "relaxed_in": "r²SCAN", "starting_structure": "a calculated one from the Alexandria database"}, "ground_state": {"method": "r²SCAN", "program": "dft", "energy_above_hull_meV_per_atom": 96, "magnetic_order": "none"}, "notes_on_the_results": {"notes": ["By Löwdin's projections in the DFT code, Ir's d orbitals hold 8.21 electrons, and dxy + dx²−y² − (dxz + dyz)/2 − dz² is −0.20, with z along the axis of Vzz. These counts move charge from anions to cations, so they compare only between sites with like neighbours, and to about 0.03 electron. A positive imbalance makes Vzz more positive, but uneven p orbitals, which aren't counted, often outweigh it.", "The gradient at Ir is less sure than the known error says.", "At Ba and In, a coarser mesh of k-points may change the gradient by up to a quarter, or by 0.04 × 10²¹ V/m² where it is small.", "Where the asymmetry is near 1, Vzz's sign and axis say little.", "The remaining notes are on the crystal's structure and ground state.", "Another structure of this formula, one from Alexandria in space group C2/m, lies 14 meV per atom below the crystal."]}, "run_times": {"this_property": ["r²SCAN single point with electric field gradients (12 atoms, 540 k-points): 91 s on 4 vCPUs (Intel Xeon).", "r²SCAN single point with electric field gradients on a coarser k-mesh as a check (12 atoms, 240 k-points): 1.9 min on 4 vCPUs (Intel Xeon).", "r²SCAN single point (12 atoms, 240 k-points): 25 s on 16 vCPUs (Intel Xeon).", "Together these used 20 vCPU-minutes."]}}